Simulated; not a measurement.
{"formula": "NbCuZnIn", "space_group": "Pmmm", "property": "relaxed structure and formation energy", "method": {"name": "r²SCAN", "program": "dft", "known_error": "On alloys and other crystals with few anions or none in our tests, it missed measured formation enthalpies by 0.05 eV per atom and volumes by 1.5% on average. Its competing phases and elements may have used any of our builds. Put on one zero, their energies agreed within 0.13 meV per atom in nine of ten, but about one magnetic run in fifty ended in another state."}, "notes": ["A learned potential took the relaxation's first steps, and DFT finished it. No distortion of lower symmetry was looked for, except any that an order of spins or orbitals brings, so the crystal may be unstable against one.", "The hull is built from a list of measured and predicted phases of these elements, in the same method. Most of those were relaxed by a learned potential and then loosely by DFT, which in a few left the potential's cell as it was.", "In our tests the cohesive energies of 22 transition metals missed by 0.4 eV per atom on average, and a compound carries its elements' errors in proportion.", "The states at the Fermi level are averaged over about 0.1 eV.", "The formation energy is relative to bcc Nb, fcc Cu, hcp Zn and tetragonal In.", "Our list of phases has no other structure of this formula, so none was compared."], "structure": {"cell": {"a": 3.946, "b": 3.978, "c": 4.114}, "sites": [["Nb", "1a", 0, 0, 0], ["Cu", "1d", 0.5, 0, 0.5], ["Zn", "1f", 0.5, 0.5, 0], ["In", "1g", 0, 0.5, 0.5]], "relaxed_in": "r²SCAN", "before_relaxation": {"source": "a calculated one from the Alexandria database", "space_group": "Pmmm", "cell": {"a": 4.004, "b": 4.008, "c": 4.146}, "sites": [["Nb", "1a", 0, 0, 0], ["Cu", "1d", 0.5, 0, 0.5], ["Zn", "1f", 0.5, 0.5, 0], ["In", "1g", 0, 0.5, 0.5]]}}, "values": {"formation_energy_eV_per_atom": -0.055, "energy_above_hull_meV_per_atom": 81, "cohesive_energy_eV_per_atom": 3.6, "band_gap_eV": 0.0, "states_at_fermi_level_per_eV_per_atom": 0.39, "unenhanced_sommerfeld_coefficient_mJ_per_K2_per_mol_of_atoms": 0.92, "density_g_per_cm3": 8.66, "volume_Å3_per_atom": 16.14, "magnetic_order": "none", "dimensions_of_bonding": 3, "is_polar": false, "nearest_neighbours_Å": {"Cu–In": 2.8, "Nb–Zn": 2.8}, "neighbours": {"Nb": "4 Zn at 2.80 Å, 4 Cu at 2.85 Å and 4 In at 2.86 Å [cuboctahedron]", "Cu": "4 In at 2.80 Å, 4 Nb at 2.85 Å and 4 Zn at 2.86 Å [cuboctahedron]", "Zn": "4 Nb at 2.80 Å, 4 In at 2.85 Å and 4 Cu at 2.86 Å [cuboctahedron]", "In": "4 Cu at 2.80 Å, 4 Zn at 2.85 Å and 4 Nb at 2.86 Å [cuboctahedron]"}, "shortest_distances_of_other_pairs_Å": {"Nb–Nb": 3.95, "Cu–Cu": 3.95, "Zn–Zn": 3.95, "In–In": 3.95}, "lowest_mixture_of_other_formulas": [{"formula": "Nb2In5", "space_group": "P4/mbm", "share_of_atoms": 0.35, "formation_energy_eV_per_atom": -0.135, "structure_is_by_analogy": true}, {"formula": "NbZn2", "space_group": "P6_3/mmc", "share_of_atoms": 0.27, "formation_energy_eV_per_atom": -0.232, "structure_is_from": "the Materials Project"}, {"formula": "Cu", "share_of_atoms": 0.25}, {"formula": "Nb6Zn7", "space_group": "R-3m", "share_of_atoms": 0.13, "formation_energy_eV_per_atom": -0.204, "structure_is_from": "the Materials Project"}], "energy_above_that_mixture_meV_per_atom": 81}, "notes_on_the_results": {"notes": ["No lower state came from starting with parallel or opposed spins."]}, "run_times": {"relaxation_and_ground_state": ["The learned potential PET-MAD, first guess at the structure, which DFT may not use (4 atoms): 13 s on 4 vCPUs (AMD EPYC).", "r²SCAN single point, 12 runs: from 7 s (4 atoms, 490 k-points, light settings) to 21 s (8 atoms, 250 k-points, spin-polarised, light settings) on 4 vCPUs (Intel Xeon), summing to 2.8 min.", "r²SCAN relaxation (4 atoms, 588 k-points, 4 steps): 21 s on 4 vCPUs (Intel Xeon).", "r²SCAN relaxation (4 atoms, 3,168 k-points, 4 steps): 24 s on 16 vCPUs (Intel Xeon).", "r²SCAN single point with band energies (4 atoms, 686 k-points, bands at 530 k-points): 18 s on 4 vCPUs (Intel Xeon).", "Together these used 21 vCPU-minutes."]}}